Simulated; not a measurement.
{"formula": "MnNiSb", "space_group": "F-43m", "property": "sound speeds, the Debye temperature, and rough estimates of the thermal conductivity", "method": {"name": "Christoffel's equation for sound, starting from the crystal as relaxed in revPBE+D3", "program": "dft", "run_in": "revPBE+D3", "by_quantity": ["Debye temperature, longitudinal speed of sound, transverse speed of sound: revPBE+D3, from the elastic constants"], "in_general": "The elastic constants, from strained cells in the ground state's own method, give the speeds and the Debye temperature. Cahill's model gives the conductivity of a glass, and Slack's formula a rough one for the crystal, with no scattering calculated and the anharmonicity guessed from Poisson's ratio. In our test on 51 measured crystals, with r²SCAN's elastic constants, Slack's was typically off by a factor of 2.6, either way. The ground state's own program gives the stresses. Our own scripts fit the elastic constants to them, and apply the published formulas."}, "caution": "Some of these results are doubtful; see the notes after them.", "structure": {"cell": {"a": 5.819}, "sites": [["Mn", "4a", 0, 0, 0], ["Ni", "4c", 0.25, 0.25, 0.25], ["Sb", "4b", 0.5, 0.5, 0.5]], "relaxed_in": "revPBE+D3", "starting_structure": "a measured one from the Crystallography Open Database"}, "values": {"longitudinal_sound_speed_of_a_polycrystal_in_km/s": 5.0, "shear_sound_speed_of_a_polycrystal_in_km/s": 2.65, "Debye_mean_of_the_sound_speeds_in_km/s": 2.96, "highest_sound_speed_in_any_direction_in_km/s": 5.07, "lowest_sound_speed_in_any_direction_in_km/s": 2.51, "acoustic_impedance_of_a_polycrystal_in_MRayl": 39.7, "Debye_temperature_from_the_elastic_constants_in_K": 346, "least_lattice_thermal_conductivity_at_300_K_by_Cahill's_model_in_W/(m_K)": 0.81, "lattice_thermal_conductivity_at_300_K_by_Slack's_formula_in_W/(m_K)": null}, "notes_on_the_results": {"notes": ["Sound, from the elastic constants by the DFT code's revPBE+D3: in a polycrystal 5.00 km/s lengthwise and 2.65 in shear, from a bulk modulus of 124 GPa, a shear modulus of 55.6 GPa and a density of 7.93 g/cm³. Its acoustic impedance is 39.7 MRayl.", "The three waves' speeds in km/s are 4.90, 2.75 and 2.75 along a. Over all directions they range from 2.51 to 5.07.", "Debye temperature: 346 K, from a mean speed of 2.96 km/s, which is over the single crystal's directions and weights the slowest waves most.", "Cahill's model gives 0.81 W/(m K) at 300 K for the conductivity that its lattice would have as a glass, which is roughly the least that it could have.", "In revPBE+D3 it is a metal, whose electrons carry and scatter heat, so Slack's estimate is left out."], "on_the_method": {"caveats": ["D3's coefficients change steeply with this crystal's size, which may have given it a false cell, energy, modulus or magnetic order."]}}, "run_times": {"this_calculation": ["revPBE+D3 relaxation in a fixed cell for the elastic constants, 2 runs (3 atoms, 18×18×18 k-mesh, spin-polarised): 75 s (3 steps) and 99 s (4 steps) on 16 vCPUs (Intel Xeon).", "revPBE+D3 relaxation in a fixed cell for the elastic constants (3 atoms, 18×18×18 k-mesh, spin-polarised, 1 step): 17 s on 4 vCPUs (AMD EPYC).", "Together these used 48 vCPU-minutes."]}}